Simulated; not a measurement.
{"formula": "K2MnW3O12", "space_group": "R-3m", "property": "relaxed structure and formation energy", "method": {"name": "r²SCAN+U (U = 1.7 eV on Mn and 3 eV on W)", "program": "dft", "known_error": "On oxides and halides with a U in our tests, it missed measured formation enthalpies by 0.03 eV per atom and volumes by 1% on average. Its competing phases and elements may have used any of our builds. Put on one zero, their energies agreed within 0.13 meV per atom in nine of ten, but about one magnetic run in fifty ended in another state."}, "notes": ["A learned potential took the relaxation's first steps, and DFT finished it. No distortion of lower symmetry was looked for, except any that an order of spins or orbitals brings, so the crystal may be unstable against one.", "The values with spin–orbit coupling rest on a further run, with no atom moved and the spins started along c. All the others leave it out.", "The hull is built from a list of measured and predicted phases of these elements, in the same method. Most of those were relaxed by a learned potential and then loosely by DFT, which in a few left the potential's cell as it was.", "The energies of the metals with a U, and of O₂, F₂ and Cl₂, each have a shift that is fitted to measured formation enthalpies.", "A label such as O1 counts that element's sites, in the structure's order.", "The formation energy is relative to bcc K, Mn's fitted energy, W's fitted energy and O₂'s fitted energy.", "Our list of phases has no other structure of this formula, so none was compared.", "The formation energy isn't corrected for spin–orbit coupling.", "In our tests on oxides, the gap in r²SCAN with a U missed measured ones by 0.5 eV on average, and was about as often too wide as too narrow.", "r²SCAN+U can choose the wrong magnetic order, or give one to a crystal that really has none."], "values": {"formation_energy_eV_per_atom": -2.186, "energy_above_hull_meV_per_atom": 32, "band_gap_eV": 1.99, "gap_is_direct": false, "least_direct_gap_eV": 2.08, "density_g_per_cm3": 5.62, "volume_Å3_per_atom": 14.38, "magnetic_order": "ferromagnetic", "kind_of_order_is_decided_in_this_method": true, "net_moment_μB_per_formula_unit": 3.0, "band_gap_with_spin_orbit_eV": 1.95, "dimensions_of_bonding": 3, "is_polar": false, "nearest_neighbours_Å": {"W–O": 1.86, "Mn–O": 1.87, "K–O": 3.04}, "neighbours": {"K": "9 O (3 at 3.04, 3 at 3.24 and 3 at 3.31 Å) [6 more O at 3.72 Å]", "Mn": "6 O at 1.87 Å [MnO₆ octahedron]", "W": "6 O (2 at 1.86 and 4 at 1.93 Å) [WO₆ octahedron]", "O1": "1 W at 1.86 Å, 1 Mn at 1.87 Å (W–O–Mn 143°) and 1 K at 3.04 Å", "O2": "2 W at 1.93 Å (140° apart) and 2 K at 3.24 and 3.31 Å"}, "shortest_distances_of_other_pairs_Å": {"Mn–W": 3.54, "W–W": 3.62, "K–W": 3.88}, "lowest_mixture_of_other_formulas": [{"formula": "K2W4O13", "space_group": "P1", "share_of_atoms": 0.594, "formation_energy_eV_per_atom": -2.277, "structure_is_from": "the Materials Project"}, {"formula": "K2W2O7", "space_group": "P2_1/c", "share_of_atoms": 0.229, "formation_energy_eV_per_atom": -2.32, "structure_is_from": "the Materials Project"}, {"formula": "KMn8O16", "space_group": "P-1", "share_of_atoms": 0.174, "formation_energy_eV_per_atom": -1.922, "structure_is_from": "the Materials Project"}, {"formula": "O2", "share_of_atoms": 0.004}], "energy_above_that_mixture_meV_per_atom": 32}, "structure": {"cell": {"a": 7.234, "c": 17.139}, "sites": [["K", "6c", 0, 0, 0.3573], ["Mn", "3a", 0, 0, 0], ["W", "9d", 0.5, 0, 0.5], ["O", "18h", 0.1222, 0.8778, 0.9371], ["O", "18h", 0.124, 0.876, 0.1917]], "relaxed_in": "r²SCAN+U (U = 1.7 eV on Mn and 3 eV on W)", "before_relaxation": {"source": "a calculated one from the Alexandria database", "space_group": "R-3m", "cell": {"a": 7.35, "c": 17.435}, "sites": [["K", "6c", 0, 0, 0.3597], ["Mn", "3a", 0, 0, 0], ["W", "9d", 0.5, 0, 0.5], ["O", "18h", 0.1231, 0.8769, 0.9375], ["O", "18h", 0.1246, 0.8754, 0.1918]]}}, "notes_on_the_results": {"notes": ["Through its 6 O, Mn shares corners with 6 W. Through its 6 O, W shares corners with 2 Mn and 4 W (W–O–W 140°). That count leaves out K.", "Occupations of the d shells' natural orbitals, out of 1 for each spin, with U = 1.7 eV on Mn and 3 eV on W: Mn, majority 0.99 × 3, 0.45 × 2 and minority 0.32 × 2, 0.14 × 2, 0.13; W, 0.40, 0.38, 0.36, 0.34, 0.31 in both spins.", "The band gap is indirect, from a point near k = (0.38, 0.25, 0.5) to Γ. Both edges of the gap belong to the majority spin. The least direct gap within one spin lies at a point near k = (0.27, 0, 0.25). Here k is in the reciprocal axes of the conventional cell."]}, "run_times": {"relaxation_and_ground_state": ["The learned potential PET-OMat, first guess at the structure, which DFT may not use (18 atoms): 10 s on 4 vCPUs (AMD EPYC).", "r²SCAN+U single point, 4 runs (spin-polarised): from 30 s (18 atoms, 50 k-points, light settings) to 74 s (36 atoms, 25 k-points, light settings) on 4 vCPUs (Intel Xeon), summing to 3.0 min.", "r²SCAN+U single point, 7 runs (spin-polarised): from 18 s (36 atoms, 32 k-points, light settings) to 2.8 min (72 atoms, 64 k-points) on 16 vCPUs (Intel Xeon), summing to 6.1 min.", "r²SCAN+U relaxation (18 atoms, 50 k-points, spin-polarised, 5 steps): 6 s on 16 vCPUs (AMD EPYC).", "r²SCAN+U single point (18 atoms, 50 k-points, light settings): 36 s on 4 vCPUs (Intel Xeon).", "r²SCAN+U single point with band energies, 4 runs (18 atoms, 256 k-points, spin-polarised): from 16 s (bands at 4 k-points) to 30 s (bands at 30 k-points) on 16 vCPUs (Intel Xeon), summing to 90 s.", "r²SCAN+U single point with band energies (18 atoms, 3×3×3 k-mesh, bands at 13 k-points, spin-polarised): 25 s on 4 vCPUs (Intel Xeon).", "r²SCAN+U+SOC single point with band energies (18 atoms, 3×3×3 k-mesh, bands at 13 k-points): 13 s on 16 vCPUs (Intel Xeon).", "Together these used 2.4 vCPU-hours."]}}